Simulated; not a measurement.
{"series": "Cl in place of Ir at the interfaces of IrAl (CsCl type)", "what_changes": "the other material or the faces that meet", "about": "These values are gathered from the members' own records, and the series may have further members that aren't given here. A pair of members is compared in the methods that have both. The methods disagree on it if two put it in opposite orders, each by more than any stated margin, and it's otherwise too close to tell if one is within that margin. Signs are counted likewise. A percentage is null where the mean size is within the margin. Agreement between methods doesn't show that they're right.", "quantities": [{"quantity": "segregation energy, in eV: the guest's lowest form at the interface less its lowest in the bulk, so negative where it's bound", "methods_and_checks": ["r²SCAN relaxations, from a learned potential's search, with the other methods as single points on those structures, scaled to their own lattices. They're at 0 K, with one guest in a small periodic cell. A guest is kept to its named sort of site, in the bulk too, though it may prefer another. In our tests on 6 cases at interfaces, twice the area moved the lowest segregation energy by 0.04 eV on average (8% of the mean size, and at most 0.11 eV), and the change in the work of separation by 0.07 eV on average (8% of the mean size, and at most 0.18 eV). Harder searches on other potentials found a form over 0.05 eV lower, in the bulk or at the interface, in none of 20 random cases, and on the faces in 4 of 20. None of those tests had a compound wire or SiO2. The perfect crystal's energy, from which a segregation energy counts, is corrected to a cell of 432 sites, by r²SCAN's change there, in every method. Too few measurements could be compared to pass or fail our segregation energies at interfaces. Against the only one, a loosely measured enthalpy at Al's interface with Al₂O₃, r²SCAN bound the guest too weakly, by 57% of the measured size."], "members": [{"member": "coincidence interface of IrAl(110) with Ta-terminated WC-type TaN(0001)", "r²SCAN": -1.63, "PBEsol": -1.6, "RPBE": -1.42}, {"member": "metastable form of the coincidence interface of IrAl(110) with O-terminated α-quartz SiO2(0001)", "note": "The clean interface is only metastable. In r²SCAN, at the interface, the cell without the guest is magnetic, which may be an artefact. The clean interface already has Ir on sites of the crystal's Al (1.3 to 1.4 Å from the plane). Sites here are named by their atoms in the clean cell. So a guest or vacancy in such an atom's place is really on the other sublattice, and its binding includes that antisite's removal, while the other element in its place restores the crystal's order.", "r²SCAN": -5.74, "PBEsol": -5.02, "RPBE": -4.94}, {"member": "coincidence interface of IrAl(110) with O-terminated α-quartz SiO2(0001)", "note": "In r²SCAN, at the interface, the cell without the guest is magnetic, which may be an artefact. The clean interface already has Ir on sites of the crystal's Al (1.3 to 1.4 Å from the plane). Sites here are named by their atoms in the clean cell. So a guest or vacancy in such an atom's place is really on the other sublattice, and its binding includes that antisite's removal, while the other element in its place restores the crystal's order.", "r²SCAN": -5.6, "PBEsol": -4.91, "RPBE": -4.82}], "agreement": {"margin": 0.05, "all methods": {"on_each_member's_sign": {"agree": 3, "disagree": 0}, "on_each_pair's_order": {"agree": 3, "disagree": 0}}, "PBEsol against r²SCAN": {"on_each_member's_sign": {"agree": 3, "disagree": 0}, "on_each_pair's_order": {"agree": 3, "disagree": 0}, "mean_difference": 0.48, "mean_absolute_difference_as_percent_of_the_mean_size": 11.1, "mean_absolute_difference_in_changes_between_members_as_percent_of_their_mean_size": 16.8}, "RPBE against r²SCAN": {"on_each_member's_sign": {"agree": 3, "disagree": 0}, "on_each_pair's_order": {"agree": 3, "disagree": 0}, "mean_difference": 0.597, "mean_absolute_difference_as_percent_of_the_mean_size": 13.8, "mean_absolute_difference_in_changes_between_members_as_percent_of_their_mean_size": 14.4}}}, {"quantity": "change in the ideal work of separation, in eV for each guest, when the interface is parted into two free faces, with the guest on the face of the wire", "methods_and_checks": ["r²SCAN relaxations, from a learned potential's search, with the other methods as single points on those structures, scaled to their own lattices. They're at 0 K, with one guest in a small periodic cell. A guest is kept to its named sort of site, in the bulk too, though it may prefer another. In our tests on 6 cases at interfaces, twice the area moved the lowest segregation energy by 0.04 eV on average (8% of the mean size, and at most 0.11 eV), and the change in the work of separation by 0.07 eV on average (8% of the mean size, and at most 0.18 eV). Harder searches on other potentials found a form over 0.05 eV lower, in the bulk or at the interface, in none of 20 random cases, and on the faces in 4 of 20. None of those tests had a compound wire or SiO2. This sort missed its lab check, of the sign of a guest's effect on adhesion. With the guest in the lowest form that counted on either face, r²SCAN (in some cases r²SCAN+rVV10) had the right sign in 12 of 13 cases where it lowers a measured adhesion, and in 6 of 11 where it raises one (3 of 11 before we found values on oxides' faces unsound, and stopped counting them). With the guest kept on the wire's face those were 9 of 13 and 9 of 11. Most of the measurements are loose, and a bare face can be far more reactive than a real one."], "members": [{"member": "coincidence interface of IrAl(110) with Ta-terminated WC-type TaN(0001)", "note": "In r²SCAN, on the faces, the cell without the guest is magnetic, which may be an artefact. The clean IrAl parts more easily within itself, so this isn't where the joint would break, and its own atoms may also gain by staying on the other face.", "r²SCAN": -3.46, "PBEsol": -2.89, "RPBE": -3.23}, {"member": "metastable form of the coincidence interface of IrAl(110) with O-terminated α-quartz SiO2(0001)", "note": "The clean interface is only metastable. In r²SCAN, at the interface, the cell without the guest is magnetic, which may be an artefact. Relaxed again without the guest, the host of the form on the IrAl ends in another form, 1.00 eV below the clean parted cell in r²SCAN. The guest's energies there count from that host. If it takes that form only once the guest has gone, they're too high by as much. The clean IrAl parts more easily within itself, so this isn't where the joint would break, and its own atoms may also gain by staying on the other face. So its faces are metastable, and the value of a guest that disturbs them is unsure by up to about 3.0 eV. The bare oxygen-rich face is far more reactive than a real one, and the lowest way of pairing its oxygens wasn't searched for. The clean interface already has Ir on sites of the crystal's Al (1.3 to 1.4 Å from the plane). Sites here are named by their atoms in the clean cell. So a guest or vacancy in such an atom's place is really on the other sublattice, and its binding includes that antisite's removal, while the other element in its place restores the crystal's order.", "r²SCAN": -1.46, "PBEsol": -1.73, "RPBE": -1.53}, {"member": "coincidence interface of IrAl(110) with O-terminated α-quartz SiO2(0001)", "note": "In r²SCAN, at the interface, the cell without the guest is magnetic, which may be an artefact. Relaxed again without the guest, the host of the form on the IrAl ends in another form, 1.78 eV below the clean parted cell in r²SCAN. The guest's energies there count from that host. If it takes that form only once the guest has gone, they're too high by as much. A form on the faces that relaxed about 2.0 eV lower isn't counted, since in it the guest and another defect lie apart. The clean IrAl parts more easily within itself, so this isn't where the joint would break, and its own atoms may also gain by staying on the other face. So its faces are metastable, and the value of a guest that disturbs them is unsure by up to about 1.8 eV. The bare oxygen-rich face is far more reactive than a real one, and the lowest way of pairing its oxygens wasn't searched for. The clean interface already has Ir on sites of the crystal's Al (1.3 to 1.4 Å from the plane). Sites here are named by their atoms in the clean cell. So a guest or vacancy in such an atom's place is really on the other sublattice, and its binding includes that antisite's removal, while the other element in its place restores the crystal's order.", "r²SCAN": -1.98, "PBEsol": -2.15, "RPBE": -1.95}], "agreement": {"margin": 0.05, "all methods": {"on_each_member's_sign": {"agree": 3, "disagree": 0}, "on_each_pair's_order": {"agree": 3, "disagree": 0}}, "PBEsol against r²SCAN": {"on_each_member's_sign": {"agree": 3, "disagree": 0}, "on_each_pair's_order": {"agree": 3, "disagree": 0}, "mean_difference": 0.0433, "mean_absolute_difference_as_percent_of_the_mean_size": 14.6, "mean_absolute_difference_in_changes_between_members_as_percent_of_their_mean_size": 42.0}, "RPBE against r²SCAN": {"on_each_member's_sign": {"agree": 3, "disagree": 0}, "on_each_pair's_order": {"agree": 3, "disagree": 0}, "mean_difference": 0.0633, "mean_absolute_difference_as_percent_of_the_mean_size": 4.8, "mean_absolute_difference_in_changes_between_members_as_percent_of_their_mean_size": 15.0}}}]}